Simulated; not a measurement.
{"formula": "AgInHfTe3", "space_group": "P2_1/m", "property": "orbital make-up of the electronic states", "method": {"name": "r²SCAN+rVV10, with Löwdin's projections of the states", "program": "our DFT code", "known_error": "In our tests on 61 crystals, our DFT code and VASP agreed within 0.05 eV on a centre and 1 point on a share nine times in ten, but another choice of orbitals often changes a share by 10 to 60% of itself, and typically moves a centre by 0.1 eV, or by 0.3 for an early metal's d and 0.7 for a metal's p."}, "notes": ["Our DFT code projects the states on free atoms' orbitals, made orthogonal by Löwdin's method, and our own script averages over energy, so counts and shares are approximate.", "A shell's centre is the mean energy of the middle 80% of its filled states, over all its element's atoms, and its marks are the means around their 10% and 90% points. Its count includes its share of the bonds, so a formally empty shell has one too.", "The shares of the highest filled and the lowest empty state are means over any states that are degenerate with them. Those within 0.3 eV can differ, since a flatter band nearby can outweigh that state.", "The rest of the states lies in shells that aren't named, such as most elements' outer s, or in no orbital, as between the atoms. Most metals' empty p shells aren't projected on, so their neighbours' counts and shares take in part of that weight.", "These states are calculated without spin–orbit coupling, which would split Hf 5d, In 5p and Te 5p.", "The remaining notes are on the crystal's structure and ground state.", "r²SCAN+rVV10 puts Cu's and Ag's filled d levels too high, so such a compound's gap is typically 0.6 to 1.1 eV too narrow, and can close."], "structure": {"cell": {"a": 8.482, "b": 4.13, "c": 10.503, "beta": 108.89}, "sites": [["Ag", "2e", 0.0727, 0.25, 0.0995], ["In", "2e", 0.2618, 0.25, 0.7923], ["Hf", "2e", 0.6993, 0.25, 0.6695], ["Te", "2e", 0.0777, 0.25, 0.3633], ["Te", "2e", 0.5585, 0.25, 0.3721], ["Te", "2e", 0.7197, 0.25, 0.9444]], "relaxed_in": "r²SCAN+rVV10", "starting_structure": "a calculated one from the Alexandria database"}, "values": {"filled_shells": {"Ag 4d": {"electrons_per_atom": 9.8, "centre_eV": -5.14, "lower_mark_eV": -6.0, "upper_mark_eV": -3.5}, "In 5s": {"electrons_per_atom": 1.9, "centre_eV": -3.94, "lower_mark_eV": -6.3, "upper_mark_eV": -1.2}, "In 5p": {"electrons_per_atom": 1.1, "centre_eV": null, "lower_mark_eV": null, "upper_mark_eV": -1.8}, "Hf 5d": {"electrons_per_atom": 2.8, "centre_eV": null, "lower_mark_eV": null, "upper_mark_eV": -1.4}, "Te 5s": {"electrons_per_atom": 1.8, "centre_eV": -11.69, "lower_mark_eV": -12.3, "upper_mark_eV": -8.5}, "Te 5p": {"electrons_per_atom": 4.4, "centre_eV": -3.18, "lower_mark_eV": -5.6, "upper_mark_eV": -1.3}}, "shares_within_0.3_eV_of_the_valence_band_top_percent": {"Te 5p": 53, "In 5s": 20, "Hf 5d": 17, "In 5p": 3, "Ag 4d": 2, "Te 5s": 1, "the rest": 4}, "shares_within_0.3_eV_of_the_conduction_band_bottom_percent": {"Hf 5d": 67, "Te 5p": 15, "In 5p": 6, "Te 5s": 2, "In 5s": 2, "Ag 4d": 1, "the rest": 8}, "shares_of_the_highest_filled_state_percent": {"Te 5p": 51, "In 5s": 20, "Hf 5d": 18, "In 5p": 2, "Ag 4d": 2, "Te 5s": 1, "the rest": 7}, "shares_of_the_lowest_empty_state_percent": {"Hf 5d": 66, "Te 5p": 15, "In 5p": 4, "Te 5s": 3, "In 5s": 2, "Ag 4d": 1, "the rest": 8}}, "ground_state": {"method": "r²SCAN+rVV10", "program": "our DFT code", "energy_above_hull_meV_per_atom": 79, "magnetic_order": "none"}, "notes_on_the_results": {"notes": ["Part of In 5p lies far down, among the s bands, which pull its lower mark down to −11.9 eV, and can pull its centre too, which comes out at −4.98 eV, so neither is given as a value.", "Part of Hf 5d lies far down, among the s bands, which pull its lower mark down to −8.9 eV, and can pull its centre too, which comes out at −3.37 eV, so neither is given as a value.", "Energies are from the valence-band top, and states are counted down to −12 eV, or −17 for In 5s, In 5p, Hf 5d, Te 5s and Te 5p. A shell may have gaps between its marks, so its centre is a mean and needn't be a level. Weight in a distant band can pull a mark far out, and the centre too."]}, "run_times": {"this_property": ["Our DFT code, r²SCAN+rVV10 single point with density of states (12 atoms, 84 k-points, 588-point k-mesh for the density of states): 57 s on 16 vCPUs (AMD EPYC)."]}}